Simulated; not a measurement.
{"formula": "TaCoSn", "space_group": "F-43m", "property": "band gap under pressure", "method": {"name": "r²SCAN, from cells of slightly less and more volume with the shape and atoms relaxed, at 0 K", "program": "dft", "known_error": "In our tests of r²SCAN on nine mostly stiff crystals without moments, the gap's dE/d ln V was on average 1.0 eV from the measured one and its dE/dP 7 meV per GPa, though a soft crystal's error per GPa can be many times that."}, "notes": ["The slopes leave out spin–orbit coupling, which can change them.", "The remaining notes are on the crystal's structure and ground state.", "In an intermetallic compound, boride, carbide or silicide of a transition metal, the gap in r²SCAN can be too wide as well as too narrow."], "caution": "Some of these results are doubtful; see the notes after them.", "structure": {"cell": {"a": 5.919}, "sites": [["Ta", "4a", 0, 0, 0], ["Co", "4c", 0.25, 0.25, 0.25], ["Sn", "4b", 0.5, 0.5, 0.5]], "relaxed_in": "r²SCAN", "starting_structure": "a calculated one from the Materials Cloud three-dimensional crystals database, as copied in the data set Massive Atomic Diversity"}, "values": {"gap_slope_with_pressure_meV_per_GPa": 4.4, "gap_slope_with_log_volume_eV": -0.79, "least_direct_gap_slope_with_log_volume_eV": -0.92, "hydrostatic_bulk_modulus_GPa": 180}, "ground_state": {"method": "r²SCAN", "program": "dft", "energy_above_hull_meV_per_atom": 0, "band_gap_eV": 1.21, "band_gap_with_spin_orbit_eV": 1.19, "magnetic_order": "none"}, "notes_on_the_results": {"notes": ["With 2% less and more volume (steps of 0.02 in ln V), and the shape and atoms relaxed, the pressure changes by +3.75 and −3.43 GPa, which is a bulk modulus of 180 GPa.", "The r²SCAN gap changes by +16 meV when squeezed and by −16 meV when stretched, so dE/d ln V is −0.79 eV and dE/dP is 4.4 meV per GPa.", "The least direct gap changes by +17 meV when squeezed and by −19 meV when stretched, so its dE/d ln V is −0.92 eV and its dE/dP is 5.1 meV per GPa.", "A slope of under 1 eV in the volume is within the method's error, so even its sign is unsure."]}, "run_times": {"this_property": ["r²SCAN relaxation in a fixed cell, 3 runs (3 atoms, 9×9×9 k-mesh, 1 step): 3 to 6 s each on 4 vCPUs, summing to 12 s.", "r²SCAN single point with band energies, 3 runs (3 atoms, 6×6×6 k-mesh, bands at 35 k-points): 2 to 4 s each on 4 vCPUs, summing to 10 s.", "Together these used 88 vCPU-seconds."]}}